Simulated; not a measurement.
{"formula": "Cu3Sn", "space_group": "Pmmn", "property": "surface energy and work function", "of": {"face": "(0 1 0)", "termination": "half a plane of Cu, with CuSn at 1.37 Å beneath it as cut"}, "method": {"name": "r²SCAN on a slab", "program": "dft", "known_error": "In our r²SCAN tests, work functions were 0.2 eV too low on average and up to 0.7 (37 faces of 16 crystals), and five elements' mean surface energies within 21% of measurement; compounds' are untested."}, "notes": ["The surface stress is rough: in our test on one face of a metal, it went from 0.8 to 1.9 N/m with the mesh and the thickness.", "The cut leaves half of one plane on each side, and a face that ends in a whole plane can have very different values.", "The cut breaks 29.2 Cu–Cu (2.58 to 2.96 Å) and 29.2 Cu–Sn (2.70 to 2.76 Å) bonds per nm², for the two new faces together.", "The slab is bare and stoichiometric. A learned potential (PET-OMat) chose its cut and starting positions, from which r²SCAN relaxed it. A reconstruction may have been missed, and no other thickness was tried.", "The values leave out spin–orbit coupling.", "The remaining notes are on the crystal's structure and ground state.", "r²SCAN puts grey tin, the reference for Sn, about 0.1 eV per atom too far below white tin, the metal (against the real difference in Mehl et al., arXiv:2010.07168). So a metal's formation energy can be about 0.1 eV too high for each Sn atom, as our fit to measured intermetallics also finds, with a wide scatter. That changes its energy above the hull only where elemental Sn is a competing phase."], "caution": "The crystal's structure or ground state is in some doubt; see the notes after the results.", "values": {"surface_energy_J_per_m2": 1.09, "work_function_eV": 4.48, "tensile_surface_stress_averaged_over_directions_N_per_m": 1.0, "outer_atoms_move_out_from_slab_middle_A": {"Cu": -0.4}}, "structure": {"origin_choice": 2, "cell": {"a": 4.288, "b": 5.46, "c": 4.792}, "sites": [["Cu", "2a", 0.25, 0.25, 0.201], ["Cu", "4e", 0.25, 0.503, 0.6553], ["Sn", "2b", 0.25, 0.75, 0.1578]], "relaxed_in": "r²SCAN", "starting_structure": "a calculated one from the Materials Project", "slab": {"atoms": 48, "thickness_A": 16.4, "surface_cell": {"a": 4.29, "b": 9.58, "gamma": 90.0}}}, "ground_state": {"method": "r²SCAN", "program": "dft", "energy_above_hull_meV_per_atom": 32, "magnetic_order": "none"}, "notes_on_the_results": {"notes": ["Another cut of this face gives 1.15 J/m², as the mean of its two sides.", "Another cut of this face gives 1.13 J/m².", "The remaining notes are on the crystal's structure and ground state.", "Another structure of this formula, one from the Materials Project in space group P6_3/mmc, lies 5 meV per atom below the crystal."]}, "run_times": {"this_property": ["The learned potential PET-OMat, first guess at the structure, which DFT may not use (8 atoms): 9 s on 4 vCPUs (Intel Xeon).", "The learned potential PET-OMat, screening and relaxations of candidate slabs, 3 runs (at most 112 atoms): from 25 s (1 face) to 2.4 min (12 faces) on 16 vCPUs (AMD EPYC), summing to 3.7 min.", "r²SCAN relaxation in a fixed cell (24 atoms, 63 k-points, cell with vacuum, 4 steps): 1.7 min on 4 vCPUs (AMD EPYC).", "r²SCAN relaxation in a fixed cell, 4 runs (cell with vacuum): from 20 s (24 atoms, 56 k-points, 4 steps) to 2.1 min (48 atoms, 36 k-points, 5 steps) on 16 vCPUs (AMD EPYC), summing to 4.7 min.", "r²SCAN single point, 3 runs: from 26 s (8 atoms, 1,920 k-points) to 2.0 min (24 atoms, 130 k-points, cell with vacuum) on 4 vCPUs (Intel Xeon 6975P-C), summing to 2.9 min.", "r²SCAN single point, 6 runs: from 14 s (8 atoms, 1,872 k-points) to 2.4 min (48 atoms, 78 k-points, cell with vacuum) on 16 vCPUs (AMD EPYC), summing to 6.5 min.", "Together these used 4.3 vCPU-hours.", "These runs were for 5 cuts of its faces together."]}}